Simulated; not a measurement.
{"material": "amorphous La₀.₆Nb₀.₄O₁.₉ on GaN", "family": "amorphous insulators on GaN and silicon carbide", "design": {"channel": "GaN", "host": "La", "guest": "Nb", "share": 0.4, "nitrogen": 0}, "what": "one periodic stack of amorphous La₀.₆Nb₀.₄O₁.₉ and GaN(0001), with two interfaces", "formula": "Ga120La20Nb14H18N120O74", "method": "Quenched from the melt with the learned potential PET-MAD, and partly relaxed in r²SCAN with the channel's inner planes held. The barriers use this stack's line-up, HSE06 edges for the channel, and dielectric-dependent PBE0 edges for the vibrating glass. The channel is two mirrored halves, whose backs are capped with hydrogen and face each other across a gap.", "check_against_measurements": {"summary": "Barriers for holes were compared with 18 photoemission values from three groups, mostly of simple oxides on GaN. A change of insulator within one group's values was 0.63 eV off, against 1.03 eV for predicting no change, but among the metal oxides alone it was hardly better than predicting no change. Barriers for electrons failed the same check (1.6 eV off, no better than no change), and oxynitrides, the interface's own dipole and the other properties are unchecked.", "properties": {"barrier for holes": {"bar": "missed, with an error in a change of 0.63 eV, where 0.5 was allowed and predicting no change gives 1.03", "least_change_taken_as_resolved": "0.65 eV"}}, "failed": {"barrier for electrons": "an error in a change of 1.63 eV, against a bar of 0.50 and 1.60 for predicting no change"}}, "known_limit": "Against 12 measured cases on GaN and SiC, ten of this method's conduction edges were within about 0.8 eV, as often high as low. MgO's was about 3 eV too low, and that of an oxide of Al and Ti 1.5 eV too high. So a change in the barrier for electrons between insulators was no better than predicting none.", "caveats": ["By our own rule, a cell is partly crystallised if its cations' strongest Bragg peak is over half a perfect crystal's. Glassy ones have 0.15 to 0.4 of it, and some lie between.", "The hybrid's gaps of these glasses can miss those of real films by about 2 eV either way. Silica's is 9.9 eV against a measured 8.9 (Afanas'ev and Stesmans, 2000), and MgO's barriers on GaN are 2.3 eV for holes and 0.1 for electrons, against a measured 1.2 and 2.8 (Supardan and colleagues, 2019)."], "against_photoemission": "This very pair wasn't compared. In the check's La₂O₃ on GaN, the barrier for holes is 0.97 eV below one group's measured value. This design may miss by another amount.", "quench_ps": 13.8, "partly_crystallised": false, "strongest_bragg_peak_of_the_cations": 0.283, "barriers_ev": {"electrons": 1.692, "holes": 0.54}, "r2scan_gap_at_one_k_point_ev": 2.42, "largest_force_left_ev_angstrom": 0.4, "structure_from_learned_potential": {"lattice_angstrom": [[9.567, 5.524, 0.0], [-9.567, 5.524, 0.0], [0.0, 0.0, 47.307]], "sites_fractional": [["Ga", 0.0059, 0.5008, 0.5951], ["Ga", 0.1608, 0.8266, 0.5952], ["Ga", 0.9964, 0.9955, 0.5948], ["Ga", 0.1636, 0.3348, 0.5831], ["Ga", 0.3385, 0.6673, 0.5923], ["Ga", 0.3344, 0.1633, 0.5922], ["Ga", 0.4881, 0.4874, 0.5939], ["Ga", 0.6672, 0.8364, 0.5911], ["Ga", 0.4982, 0.996, 0.5932], ["Ga", 0.6704, 0.3337, 0.5932], ["Ga", 0.8271, 0.6649, 0.5969], ["Ga", 0.837, 0.1665, 0.5924], ["N", 0.1695, 0.6661, 0.5798], ["N", 0.3293, 0.9946, 0.5803], ["N", 0.1663, 0.1654, 0.5809], ["N", 0.3323, 0.4988, 0.5775], ["N", 0.5016, 0.8363, 0.5785], ["N", 0.5013, 0.3291, 0.5795], ["N", 0.658, 0.6605, 0.5811], ["N", 0.8367, 0.0004, 0.5786], ["N", 0.6672, 0.1645, 0.5804], ["N", 0.8365, 0.5018, 0.5818], ["N", 0.9954, 0.8301, 0.5809], ["N", 0.9968, 0.3338, 0.5776], ["Ga", 0.1668, 0.6667, 0.5387], ["Ga", 0.3324, 0.9978, 0.5385], ["Ga", 0.1662, 0.1636, 0.5374], ["Ga", 0.336, 0.5026, 0.5365], ["Ga", 0.5004, 0.8342, 0.5376], ["Ga", 0.5008, 0.3333, 0.5381], ["Ga", 0.6663, 0.6657, 0.539], ["Ga", 0.8342, 0.0002, 0.5378], ["Ga", 0.6663, 0.1662, 0.5385], ["Ga", 0.8343, 0.5012, 0.5393], ["Ga", 0.9991, 0.8321, 0.5392], ["Ga", 0.9971, 0.3339, 0.5366], ["N", 0.0, 0.5, 0.5247], ["N", 0.1667, 0.8333, 0.5247], ["N", 0.0, 0.0, 0.5247], ["N", 0.1667, 0.3333, 0.5247], ["N", 0.3333, 0.6667, 0.5247], ["N", 0.3333, 0.1667, 0.5247], ["N", 0.5, 0.5, 0.5247], ["N", 0.6667, 0.8333, 0.5247], ["N", 0.5, 0.0, 0.5247], ["N", 0.6667, 0.3333, 0.5247], ["N", 0.8333, 0.6667, 0.5247], ["N", 0.8333, 0.1667, 0.5247], ["Ga", 0.0, 0.5, 0.4833], ["Ga", 0.1667, 0.8333, 0.4833], ["Ga", 0.0, 0.0, 0.4833], ["Ga", 0.1667, 0.3333, 0.4833], ["Ga", 0.3333, 0.6667, 0.4833], ["Ga", 0.3333, 0.1667, 0.4833], ["Ga", 0.5, 0.5, 0.4833], ["Ga", 0.6667, 0.8333, 0.4833], ["Ga", 0.5, 0.0, 0.4833], ["Ga", 0.6667, 0.3333, 0.4833], ["Ga", 0.8333, 0.6667, 0.4833], ["Ga", 0.8333, 0.1667, 0.4833], ["N", 0.1667, 0.6667, 0.4698], ["N", 0.3333, 1.0, 0.4698], ["N", 0.1667, 0.1667, 0.4698], ["N", 0.3333, 0.5, 0.4698], ["N", 0.5, 0.8333, 0.4698], ["N", 0.5, 0.3333, 0.4698], ["N", 0.6667, 0.6667, 0.4698], ["N", 0.8333, 1.0, 0.4698], ["N", 0.6667, 0.1667, 0.4698], ["N", 0.8333, 0.5, 0.4698], ["N", 0.0, 0.8333, 0.4698], ["N", 1.0, 0.3333, 0.4698], ["Ga", 0.1667, 0.6667, 0.4284], ["Ga", 0.3333, 1.0, 0.4284], ["Ga", 0.1667, 0.1667, 0.4284], ["Ga", 0.3333, 0.5, 0.4284], ["Ga", 0.5, 0.8333, 0.4284], ["Ga", 0.5, 0.3333, 0.4284], ["Ga", 0.6667, 0.6667, 0.4284], ["Ga", 0.8333, 1.0, 0.4284], ["Ga", 0.6667, 0.1667, 0.4284], ["Ga", 0.8333, 0.5, 0.4284], ["Ga", 0.0, 0.8333, 0.4284], ["Ga", 1.0, 0.3333, 0.4284], ["N", 0.0, 0.5, 0.4149], ["N", 0.1667, 0.8333, 0.4149], ["N", 0.0, 0.0, 0.4149], ["N", 0.1667, 0.3333, 0.4149], ["N", 0.3333, 0.6667, 0.4149], ["N", 0.3333, 0.1667, 0.4149], ["N", 0.5, 0.5, 0.4149], ["N", 0.6667, 0.8333, 0.4149], ["N", 0.5, 0.0, 0.4149], ["N", 0.6667, 0.3333, 0.4149], ["N", 0.8333, 0.6667, 0.4149], ["N", 0.8333, 0.1667, 0.4149], ["Ga", 0.0, 0.5, 0.3735], ["Ga", 0.1667, 0.8333, 0.3735], ["Ga", 0.0, 0.0, 0.3735], ["Ga", 0.1667, 0.3333, 0.3735], ["Ga", 0.3333, 0.6667, 0.3735], ["Ga", 0.3333, 0.1667, 0.3735], ["Ga", 0.5, 0.5, 0.3735], ["Ga", 0.6667, 0.8333, 0.3735], ["Ga", 0.5, 0.0, 0.3735], ["Ga", 0.6667, 0.3333, 0.3735], ["Ga", 0.8333, 0.6667, 0.3735], ["Ga", 0.8333, 0.1667, 0.3735], ["N", 0.1667, 0.6667, 0.36], ["N", 0.3333, 1.0, 0.36], ["N", 0.1667, 0.1667, 0.36], ["N", 0.3333, 0.5, 0.36], ["N", 0.5, 0.8333, 0.36], ["N", 0.5, 0.3333, 0.36], ["N", 0.6667, 0.6667, 0.36], ["N", 0.8333, 1.0, 0.36], ["N", 0.6667, 0.1667, 0.36], ["N", 0.8333, 0.5, 0.36], ["N", 0.0, 0.8333, 0.36], ["N", 1.0, 0.3333, 0.36], ["H", 0.3333, 1.0, 0.3384], ["H", 0.1667, 0.1667, 0.3384], ["H", 0.3333, 0.5, 0.3384], ["H", 0.5, 0.8333, 0.3384], ["H", 0.6667, 0.6667, 0.3384], ["H", 0.6667, 0.1667, 0.3384], ["H", 0.8333, 0.5, 0.3384], ["H", 0.0, 0.8333, 0.3384], ["H", 1.0, 0.3333, 0.3384], ["Ga", 0.0045, 0.5059, 0.9993], ["Ga", 0.1681, 0.8387, 0.9965], ["Ga", 0.9961, 0.0007, 0.9997], ["Ga", 0.1627, 0.33, 0.0026], ["Ga", 0.3333, 0.6702, 0.0009], ["Ga", 0.3372, 0.1711, 0.9999], ["Ga", 0.4986, 0.5012, 0.0001], ["Ga", 0.6684, 0.8356, 0.9979], ["Ga", 0.5027, 0.0039, 0.9997], ["Ga", 0.6683, 0.3356, 0.0006], ["Ga", 0.8344, 0.6686, 0.0074], ["Ga", 0.8305, 0.1618, 0.0015], ["N", 0.1683, 0.6738, 0.013], ["N", 0.3338, 0.0019, 0.0126], ["N", 0.1673, 0.1646, 0.0134], ["N", 0.3318, 0.5008, 0.014], ["N", 0.5024, 0.8364, 0.0124], ["N", 0.5018, 0.3377, 0.0136], ["N", 0.6656, 0.6675, 0.0132], ["N", 0.8312, 0.9968, 0.0148], ["N", 0.6668, 0.1689, 0.0142], ["N", 0.8353, 0.5015, 0.0139], ["N", 0.002, 0.836, 0.0132], ["N", 0.9974, 0.3345, 0.0135], ["Ga", 0.1669, 0.6682, 0.0544], ["Ga", 0.3333, 0.9998, 0.0542], ["Ga", 0.167, 0.166, 0.055], ["Ga", 0.3332, 0.5003, 0.0552], ["Ga", 0.5009, 0.8343, 0.0544], ["Ga", 0.5, 0.3337, 0.0549], ["Ga", 0.6648, 0.6672, 0.0555], ["Ga", 0.833, 0.9992, 0.0552], ["Ga", 0.6665, 0.1664, 0.0552], ["Ga", 0.8337, 0.4984, 0.0557], ["Ga", 0.0029, 0.8358, 0.0553], ["Ga", 0.9993, 0.3335, 0.055], ["N", 0.0, 0.5, 0.0684], ["N", 0.1667, 0.8333, 0.0684], ["N", 0.0, 0.0, 0.0684], ["N", 0.1667, 0.3333, 0.0684], ["N", 0.3333, 0.6667, 0.0684], ["N", 0.3333, 0.1667, 0.0684], ["N", 0.5, 0.5, 0.0684], ["N", 0.6667, 0.8333, 0.0684], ["N", 0.5, 0.0, 0.0684], ["N", 0.6667, 0.3333, 0.0684], ["N", 0.8333, 0.6667, 0.0684], ["N", 0.8333, 0.1667, 0.0684], ["Ga", 0.0, 0.5, 0.1098], ["Ga", 0.1667, 0.8333, 0.1098], ["Ga", 0.0, 0.0, 0.1098], ["Ga", 0.1667, 0.3333, 0.1098], ["Ga", 0.3333, 0.6667, 0.1098], ["Ga", 0.3333, 0.1667, 0.1098], ["Ga", 0.5, 0.5, 0.1098], ["Ga", 0.6667, 0.8333, 0.1098], ["Ga", 0.5, 0.0, 0.1098], ["Ga", 0.6667, 0.3333, 0.1098], ["Ga", 0.8333, 0.6667, 0.1098], ["Ga", 0.8333, 0.1667, 0.1098], ["N", 0.1667, 0.6667, 0.1233], ["N", 0.3333, 1.0, 0.1233], ["N", 0.1667, 0.1667, 0.1233], ["N", 0.3333, 0.5, 0.1233], ["N", 0.5, 0.8333, 0.1233], ["N", 0.5, 0.3333, 0.1233], ["N", 0.6667, 0.6667, 0.1233], ["N", 0.8333, 1.0, 0.1233], ["N", 0.6667, 0.1667, 0.1233], ["N", 0.8333, 0.5, 0.1233], ["N", 0.0, 0.8333, 0.1233], ["N", 1.0, 0.3333, 0.1233], ["Ga", 0.1667, 0.6667, 0.1647], ["Ga", 0.3333, 1.0, 0.1647], ["Ga", 0.1667, 0.1667, 0.1647], ["Ga", 0.3333, 0.5, 0.1647], ["Ga", 0.5, 0.8333, 0.1647], ["Ga", 0.5, 0.3333, 0.1647], ["Ga", 0.6667, 0.6667, 0.1647], ["Ga", 0.8333, 1.0, 0.1647], ["Ga", 0.6667, 0.1667, 0.1647], ["Ga", 0.8333, 0.5, 0.1647], ["Ga", 0.0, 0.8333, 0.1647], ["Ga", 1.0, 0.3333, 0.1647], ["N", 0.0, 0.5, 0.1782], ["N", 0.1667, 0.8333, 0.1782], ["N", 0.0, 0.0, 0.1782], ["N", 0.1667, 0.3333, 0.1782], ["N", 0.3333, 0.6667, 0.1782], ["N", 0.3333, 0.1667, 0.1782], ["N", 0.5, 0.5, 0.1782], ["N", 0.6667, 0.8333, 0.1782], ["N", 0.5, 0.0, 0.1782], ["N", 0.6667, 0.3333, 0.1782], ["N", 0.8333, 0.6667, 0.1782], ["N", 0.8333, 0.1667, 0.1782], ["Ga", 0.0, 0.5, 0.2196], ["Ga", 0.1667, 0.8333, 0.2196], ["Ga", 0.0, 0.0, 0.2196], ["Ga", 0.1667, 0.3333, 0.2196], ["Ga", 0.3333, 0.6667, 0.2196], ["Ga", 0.3333, 0.1667, 0.2196], ["Ga", 0.5, 0.5, 0.2196], ["Ga", 0.6667, 0.8333, 0.2196], ["Ga", 0.5, 0.0, 0.2196], ["Ga", 0.6667, 0.3333, 0.2196], ["Ga", 0.8333, 0.6667, 0.2196], ["Ga", 0.8333, 0.1667, 0.2196], ["N", 0.1667, 0.6667, 0.2331], ["N", 0.3333, 1.0, 0.2331], ["N", 0.1667, 0.1667, 0.2331], ["N", 0.3333, 0.5, 0.2331], ["N", 0.5, 0.8333, 0.2331], ["N", 0.5, 0.3333, 0.2331], ["N", 0.6667, 0.6667, 0.2331], ["N", 0.8333, 1.0, 0.2331], ["N", 0.6667, 0.1667, 0.2331], ["N", 0.8333, 0.5, 0.2331], ["N", 0.0, 0.8333, 0.2331], ["N", 1.0, 0.3333, 0.2331], ["H", 0.3333, 1.0, 0.2547], ["H", 0.1667, 0.1667, 0.2547], ["H", 0.3333, 0.5, 0.2547], ["H", 0.5, 0.8333, 0.2547], ["H", 0.6667, 0.6667, 0.2547], ["H", 0.6667, 0.1667, 0.2547], ["H", 0.8333, 0.5, 0.2547], ["H", 0.0, 0.8333, 0.2547], ["H", 1.0, 0.3333, 0.2547], ["O", 0.8061, 0.8711, 0.6821], ["O", 0.8174, 0.1335, 0.9633], ["La", 0.6444, 0.8674, 0.7832], ["La", 0.5181, 0.9343, 0.698], ["O", 0.2486, 0.9364, 0.6904], ["La", 0.6327, 0.1923, 0.7504], ["O", 0.9037, 0.3746, 0.8845], ["O", 0.5655, 0.5566, 0.6998], ["O", 0.2273, 0.6415, 0.7324], ["O", 0.8349, 0.8516, 0.9141], ["O", 0.8509, 0.3171, 0.7242], ["Nb", 0.2899, 0.7859, 0.7583], ["O", 0.7071, 0.0239, 0.9095], ["O", 0.1795, 0.435, 0.6789], ["O", 0.7831, 0.8116, 0.7508], ["O", 0.0066, 0.5184, 0.961], ["O", 0.4333, 0.4417, 0.6311], ["O", 0.337, 0.1561, 0.6326], ["O", 0.6688, 0.3345, 0.9618], ["La", 0.3277, 0.4998, 0.7177], ["O", 0.5234, 0.7226, 0.8896], ["O", 0.9837, 0.002, 0.9615], ["O", 0.9885, 0.1527, 0.6804], ["O", 0.5159, 0.1599, 0.6878], ["O", 0.1584, 0.1176, 0.8732], ["La", 0.1971, 0.2627, 0.6529], ["O", 0.9813, 0.1516, 0.9159], ["La", 0.382, 0.3105, 0.8584], ["La", 0.6498, 0.6302, 0.9177], ["Nb", 0.626, 0.1909, 0.8245], ["O", 0.1704, 0.3295, 0.9628], ["O", 0.4324, 0.7085, 0.6883], ["O", 0.1895, 0.5177, 0.9158], ["La", 0.8955, 0.0341, 0.7246], ["O", 0.4897, 0.0057, 0.6339], ["O", 0.5214, 0.5908, 0.7545], ["O", 0.019, 0.2833, 0.8208], ["La", 0.9124, 0.3379, 0.6715], ["Nb", 0.3341, 0.5984, 0.8845], ["O", 0.0795, 0.8598, 0.8965], ["O", 0.0007, 0.5768, 0.6859], ["O", 0.365, 0.1905, 0.9602], ["Nb", 0.034, 0.9281, 0.8633], ["O", 0.1173, 0.7579, 0.7685], ["La", 0.9773, 0.7816, 0.6679], ["La", 0.1553, 0.0554, 0.9288], ["O", 0.1089, 0.0088, 0.7337], ["O", 0.4003, 0.769, 0.7847], ["La", 0.9242, 0.1764, 0.8672], ["O", 0.5472, 0.4703, 0.8229], ["La", 0.5711, 0.6515, 0.6541], ["Nb", 0.6868, 0.6243, 0.7309], ["Nb", 0.279, 0.0829, 0.7153], ["O", 0.7995, 0.6683, 0.6351], ["Nb", 0.1019, 0.2374, 0.7931], ["Nb", 0.4955, 0.163, 0.6495], ["La", 0.9528, 0.5498, 0.7337], ["O", 0.137, 0.7965, 0.6332], ["Nb", 0.7439, 0.5928, 0.825], ["O", 0.3949, 0.9562, 0.7396], ["La", 0.9778, 0.8508, 0.784], ["O", 0.7263, 0.073, 0.6762], ["O", 0.8474, 0.5565, 0.9137], ["O", 0.3835, 0.4687, 0.9104], ["O", 0.4154, 0.2026, 0.7425], ["O", 0.6921, 0.8756, 0.6298], ["O", 0.5109, 0.0333, 0.9603], ["O", 0.6939, 0.1012, 0.851], ["O", 0.6835, 0.8315, 0.9595], ["O", 0.3274, 0.6542, 0.9617], ["O", 0.2989, 0.4758, 0.8555], ["La", 0.2191, 0.6632, 0.6596], ["O", 0.251, 0.2295, 0.8094], ["O", 0.2915, 0.7449, 0.8825], ["O", 0.662, 0.2559, 0.9099], ["O", 0.0375, 0.4799, 0.6319], ["O", 0.6564, 0.3093, 0.6335], ["O", 0.8704, 0.6908, 0.715], ["O", 0.6681, 0.9854, 0.7378], ["O", 0.6548, 0.0842, 0.7939], ["O", 0.856, 0.5998, 0.7959], ["O", 0.585, 0.4254, 0.8867], ["O", 0.3884, 0.0812, 0.9105], ["O", 0.586, 0.2732, 0.7917], ["La", 0.8918, 0.3212, 0.9341], ["Nb", 0.8345, 0.0125, 0.6546], ["O", 0.0008, 0.0116, 0.6343], ["O", 0.7313, 0.3757, 0.8411], ["O", 0.3834, 0.6722, 0.6292], ["O", 0.2819, 0.2279, 0.694], ["Nb", 0.5159, 0.1787, 0.9406], ["La", 0.5113, 0.9781, 0.8837], ["La", 0.4524, 0.3722, 0.7778], ["O", 0.4848, 0.5169, 0.961], ["O", 0.0798, 0.8923, 0.8284], ["O", 0.9588, 0.0669, 0.7779], ["O", 0.7547, 0.7596, 0.8125], ["La", 0.1089, 0.6941, 0.9234], ["O", 0.8797, 0.1797, 0.6301], ["O", 0.2007, 0.358, 0.7631], ["O", 0.1587, 0.8571, 0.9581], ["Nb", 0.8183, 0.9864, 0.9344], ["Nb", 0.7653, 0.4344, 0.8833], ["Nb", 0.3068, 0.4895, 0.9454], ["O", 0.8284, 0.6278, 0.8611], ["O", 0.689, 0.471, 0.7461], ["O", 0.4616, 0.1188, 0.8444], ["O", 0.8845, 0.9526, 0.8577]]}, "structure_after_r2scan": {"lattice_angstrom": [[9.567, 5.524, 0.0], [-9.567, 5.524, 0.0], [0.0, 0.0, 47.307]], "sites_fractional": [["Ga", 0.0062, 0.5018, 0.5946], ["Ga", 0.163, 0.827, 0.595], ["Ga", 0.9952, 0.994, 0.5958], ["Ga", 0.1636, 0.3341, 0.5853], ["Ga", 0.3395, 0.6663, 0.5917], ["Ga", 0.3377, 0.1635, 0.5935], ["Ga", 0.4863, 0.485, 0.5944], ["Ga", 0.6678, 0.8356, 0.5911], ["Ga", 0.498, 0.9937, 0.5923], ["Ga", 0.6712, 0.3321, 0.5942], ["Ga", 0.8246, 0.663, 0.5965], ["Ga", 0.84, 0.1671, 0.5925], ["N", 0.1709, 0.6665, 0.5794], ["N", 0.3303, 0.9954, 0.5799], ["N", 0.1674, 0.1645, 0.5819], ["N", 0.3316, 0.4967, 0.5774], ["N", 0.5028, 0.8351, 0.5779], ["N", 0.503, 0.3286, 0.5799], ["N", 0.6563, 0.6591, 0.5808], ["N", 0.8379, 0.0002, 0.5785], ["N", 0.6687, 0.1638, 0.5805], ["N", 0.8354, 0.5005, 0.5815], ["N", 0.9955, 0.8294, 0.581], ["N", 0.9984, 0.3345, 0.5774], ["Ga", 0.167, 0.6669, 0.5387], ["Ga", 0.3323, 0.9983, 0.5387], ["Ga", 0.1664, 0.1639, 0.5383], ["Ga", 0.3352, 0.5017, 0.5369], ["Ga", 0.5006, 0.834, 0.5375], ["Ga", 0.5011, 0.3332, 0.5386], ["Ga", 0.6656, 0.6652, 0.5392], ["Ga", 0.8344, 0.0002, 0.538], ["Ga", 0.6668, 0.1664, 0.5388], ["Ga", 0.8338, 0.5008, 0.5395], ["Ga", 0.9989, 0.8322, 0.5396], ["Ga", 0.9981, 0.3341, 0.5369], ["N", 0.0, 0.5, 0.5247], ["N", 0.1667, 0.8333, 0.5247], ["N", 0.0, 0.0, 0.5247], ["N", 0.1667, 0.3333, 0.5247], ["N", 0.3333, 0.6667, 0.5247], ["N", 0.3333, 0.1667, 0.5247], ["N", 0.5, 0.5, 0.5247], ["N", 0.6667, 0.8333, 0.5247], ["N", 0.5, 0.0, 0.5247], ["N", 0.6667, 0.3333, 0.5247], ["N", 0.8333, 0.6667, 0.5247], ["N", 0.8333, 0.1667, 0.5247], ["Ga", 0.0, 0.5, 0.4833], ["Ga", 0.1667, 0.8333, 0.4833], ["Ga", 0.0, 0.0, 0.4833], ["Ga", 0.1667, 0.3333, 0.4833], ["Ga", 0.3333, 0.6667, 0.4833], ["Ga", 0.3333, 0.1667, 0.4833], ["Ga", 0.5, 0.5, 0.4833], ["Ga", 0.6667, 0.8333, 0.4833], ["Ga", 0.5, 0.0, 0.4833], ["Ga", 0.6667, 0.3333, 0.4833], ["Ga", 0.8333, 0.6667, 0.4833], ["Ga", 0.8333, 0.1667, 0.4833], ["N", 0.1667, 0.6667, 0.4698], ["N", 0.3333, 1.0, 0.4698], ["N", 0.1667, 0.1667, 0.4698], ["N", 0.3333, 0.5, 0.4698], ["N", 0.5, 0.8333, 0.4698], ["N", 0.5, 0.3333, 0.4698], ["N", 0.6667, 0.6667, 0.4698], ["N", 0.8333, 1.0, 0.4698], ["N", 0.6667, 0.1667, 0.4698], ["N", 0.8333, 0.5, 0.4698], ["N", 0.0, 0.8333, 0.4698], ["N", 1.0, 0.3333, 0.4698], ["Ga", 0.1667, 0.6667, 0.4284], ["Ga", 0.3333, 1.0, 0.4284], ["Ga", 0.1667, 0.1667, 0.4284], ["Ga", 0.3333, 0.5, 0.4284], ["Ga", 0.5, 0.8333, 0.4284], ["Ga", 0.5, 0.3333, 0.4284], ["Ga", 0.6667, 0.6667, 0.4284], ["Ga", 0.8333, 1.0, 0.4284], ["Ga", 0.6667, 0.1667, 0.4284], ["Ga", 0.8333, 0.5, 0.4284], ["Ga", 0.0, 0.8333, 0.4284], ["Ga", 1.0, 0.3333, 0.4284], ["N", 0.0, 0.5, 0.4149], ["N", 0.1667, 0.8333, 0.4149], ["N", 0.0, 0.0, 0.4149], ["N", 0.1667, 0.3333, 0.4149], ["N", 0.3333, 0.6667, 0.4149], ["N", 0.3333, 0.1667, 0.4149], ["N", 0.5, 0.5, 0.4149], ["N", 0.6667, 0.8333, 0.4149], ["N", 0.5, 0.0, 0.4149], ["N", 0.6667, 0.3333, 0.4149], ["N", 0.8333, 0.6667, 0.4149], ["N", 0.8333, 0.1667, 0.4149], ["Ga", 0.0, 0.5, 0.3735], ["Ga", 0.1667, 0.8333, 0.3735], ["Ga", 0.0, 0.0, 0.3735], ["Ga", 0.1667, 0.3333, 0.3735], ["Ga", 0.3333, 0.6667, 0.3735], ["Ga", 0.3333, 0.1667, 0.3735], ["Ga", 0.5, 0.5, 0.3735], ["Ga", 0.6667, 0.8333, 0.3735], ["Ga", 0.5, 0.0, 0.3735], ["Ga", 0.6667, 0.3333, 0.3735], ["Ga", 0.8333, 0.6667, 0.3735], ["Ga", 0.8333, 0.1667, 0.3735], ["N", 0.1667, 0.6667, 0.36], ["N", 0.3333, 1.0, 0.36], ["N", 0.1667, 0.1667, 0.36], ["N", 0.3333, 0.5, 0.36], ["N", 0.5, 0.8333, 0.36], ["N", 0.5, 0.3333, 0.36], ["N", 0.6667, 0.6667, 0.36], ["N", 0.8333, 1.0, 0.36], ["N", 0.6667, 0.1667, 0.36], ["N", 0.8333, 0.5, 0.36], ["N", 0.0, 0.8333, 0.36], ["N", 1.0, 0.3333, 0.36], ["H", 0.3333, 1.0, 0.3384], ["H", 0.1667, 0.1667, 0.3384], ["H", 0.3333, 0.5, 0.3384], ["H", 0.5, 0.8333, 0.3384], ["H", 0.6667, 0.6667, 0.3384], ["H", 0.6667, 0.1667, 0.3384], ["H", 0.8333, 0.5, 0.3384], ["H", 0.0, 0.8333, 0.3384], ["H", 1.0, 0.3333, 0.3384], ["Ga", 0.0057, 0.5075, 0.9995], ["Ga", 0.169, 0.8386, 0.9967], ["Ga", 0.9967, 0.0011, 0.9993], ["Ga", 0.1633, 0.3309, 0.002], ["Ga", 0.3344, 0.6712, 0.0007], ["Ga", 0.3374, 0.1704, 0.9994], ["Ga", 0.4987, 0.5007, 0.0003], ["Ga", 0.6708, 0.8346, 0.9974], ["Ga", 0.5021, 0.0036, 0.9996], ["Ga", 0.6673, 0.3352, 0.0003], ["Ga", 0.8346, 0.6686, 0.0066], ["Ga", 0.8291, 0.1601, 0.0008], ["N", 0.1699, 0.6745, 0.0134], ["N", 0.3343, 0.0021, 0.0129], ["N", 0.1681, 0.1658, 0.0133], ["N", 0.3317, 0.5015, 0.0141], ["N", 0.5048, 0.837, 0.0122], ["N", 0.5015, 0.3368, 0.0138], ["N", 0.6662, 0.667, 0.0135], ["N", 0.8317, 0.9968, 0.0146], ["N", 0.6667, 0.1687, 0.0141], ["N", 0.835, 0.5014, 0.0138], ["N", 0.0022, 0.8359, 0.0132], ["N", 0.9968, 0.3338, 0.0132], ["Ga", 0.1672, 0.6684, 0.0544], ["Ga", 0.3335, 0.0001, 0.0541], ["Ga", 0.1672, 0.1662, 0.0546], ["Ga", 0.333, 0.5003, 0.055], ["Ga", 0.5013, 0.8345, 0.0541], ["Ga", 0.4998, 0.3335, 0.0547], ["Ga", 0.6651, 0.6672, 0.0553], ["Ga", 0.8329, 0.9992, 0.0549], ["Ga", 0.6664, 0.1664, 0.0548], ["Ga", 0.8335, 0.4985, 0.0554], ["Ga", 0.0027, 0.8357, 0.0549], ["Ga", 0.9991, 0.3332, 0.0546], ["N", 0.0, 0.5, 0.0684], ["N", 0.1667, 0.8333, 0.0684], ["N", 0.0, 0.0, 0.0684], ["N", 0.1667, 0.3333, 0.0684], ["N", 0.3333, 0.6667, 0.0684], ["N", 0.3333, 0.1667, 0.0684], ["N", 0.5, 0.5, 0.0684], ["N", 0.6667, 0.8333, 0.0684], ["N", 0.5, 0.0, 0.0684], ["N", 0.6667, 0.3333, 0.0684], ["N", 0.8333, 0.6667, 0.0684], ["N", 0.8333, 0.1667, 0.0684], ["Ga", 0.0, 0.5, 0.1098], ["Ga", 0.1667, 0.8333, 0.1098], ["Ga", 0.0, 0.0, 0.1098], ["Ga", 0.1667, 0.3333, 0.1098], ["Ga", 0.3333, 0.6667, 0.1098], ["Ga", 0.3333, 0.1667, 0.1098], ["Ga", 0.5, 0.5, 0.1098], ["Ga", 0.6667, 0.8333, 0.1098], ["Ga", 0.5, 0.0, 0.1098], ["Ga", 0.6667, 0.3333, 0.1098], ["Ga", 0.8333, 0.6667, 0.1098], ["Ga", 0.8333, 0.1667, 0.1098], ["N", 0.1667, 0.6667, 0.1233], ["N", 0.3333, 1.0, 0.1233], ["N", 0.1667, 0.1667, 0.1233], ["N", 0.3333, 0.5, 0.1233], ["N", 0.5, 0.8333, 0.1233], ["N", 0.5, 0.3333, 0.1233], ["N", 0.6667, 0.6667, 0.1233], ["N", 0.8333, 1.0, 0.1233], ["N", 0.6667, 0.1667, 0.1233], ["N", 0.8333, 0.5, 0.1233], ["N", 0.0, 0.8333, 0.1233], ["N", 1.0, 0.3333, 0.1233], ["Ga", 0.1667, 0.6667, 0.1647], ["Ga", 0.3333, 1.0, 0.1647], ["Ga", 0.1667, 0.1667, 0.1647], ["Ga", 0.3333, 0.5, 0.1647], ["Ga", 0.5, 0.8333, 0.1647], ["Ga", 0.5, 0.3333, 0.1647], ["Ga", 0.6667, 0.6667, 0.1647], ["Ga", 0.8333, 1.0, 0.1647], ["Ga", 0.6667, 0.1667, 0.1647], ["Ga", 0.8333, 0.5, 0.1647], ["Ga", 0.0, 0.8333, 0.1647], ["Ga", 1.0, 0.3333, 0.1647], ["N", 0.0, 0.5, 0.1782], ["N", 0.1667, 0.8333, 0.1782], ["N", 0.0, 0.0, 0.1782], ["N", 0.1667, 0.3333, 0.1782], ["N", 0.3333, 0.6667, 0.1782], ["N", 0.3333, 0.1667, 0.1782], ["N", 0.5, 0.5, 0.1782], ["N", 0.6667, 0.8333, 0.1782], ["N", 0.5, 0.0, 0.1782], ["N", 0.6667, 0.3333, 0.1782], ["N", 0.8333, 0.6667, 0.1782], ["N", 0.8333, 0.1667, 0.1782], ["Ga", 0.0, 0.5, 0.2196], ["Ga", 0.1667, 0.8333, 0.2196], ["Ga", 0.0, 0.0, 0.2196], ["Ga", 0.1667, 0.3333, 0.2196], ["Ga", 0.3333, 0.6667, 0.2196], ["Ga", 0.3333, 0.1667, 0.2196], ["Ga", 0.5, 0.5, 0.2196], ["Ga", 0.6667, 0.8333, 0.2196], ["Ga", 0.5, 0.0, 0.2196], ["Ga", 0.6667, 0.3333, 0.2196], ["Ga", 0.8333, 0.6667, 0.2196], ["Ga", 0.8333, 0.1667, 0.2196], ["N", 0.1667, 0.6667, 0.2331], ["N", 0.3333, 1.0, 0.2331], ["N", 0.1667, 0.1667, 0.2331], ["N", 0.3333, 0.5, 0.2331], ["N", 0.5, 0.8333, 0.2331], ["N", 0.5, 0.3333, 0.2331], ["N", 0.6667, 0.6667, 0.2331], ["N", 0.8333, 1.0, 0.2331], ["N", 0.6667, 0.1667, 0.2331], ["N", 0.8333, 0.5, 0.2331], ["N", 0.0, 0.8333, 0.2331], ["N", 1.0, 0.3333, 0.2331], ["H", 0.3333, 1.0, 0.2547], ["H", 0.1667, 0.1667, 0.2547], ["H", 0.3333, 0.5, 0.2547], ["H", 0.5, 0.8333, 0.2547], ["H", 0.6667, 0.6667, 0.2547], ["H", 0.6667, 0.1667, 0.2547], ["H", 0.8333, 0.5, 0.2547], ["H", 0.0, 0.8333, 0.2547], ["H", 1.0, 0.3333, 0.2547], ["O", 0.7489, 0.8764, 0.6846], ["O", 0.8109, 0.1277, 0.9629], ["La", 0.6651, 0.8913, 0.7863], ["La", 0.5542, 0.9332, 0.7005], ["O", 0.1979, 0.9585, 0.6892], ["La", 0.6555, 0.2114, 0.7502], ["O", 0.9168, 0.3744, 0.8862], ["O", 0.5645, 0.5532, 0.6993], ["O", 0.2195, 0.6279, 0.7348], ["O", 0.859, 0.8689, 0.9102], ["O", 0.8548, 0.3401, 0.7212], ["Nb", 0.2905, 0.7859, 0.7574], ["O", 0.6692, 0.9738, 0.9127], ["O", 0.1754, 0.4233, 0.677], ["O", 0.774, 0.7972, 0.7544], ["O", 0.0129, 0.526, 0.9616], ["O", 0.4245, 0.4359, 0.631], ["O", 0.3538, 0.1556, 0.6335], ["O", 0.6652, 0.3321, 0.9616], ["La", 0.3231, 0.4889, 0.7182], ["O", 0.5287, 0.6871, 0.8776], ["O", 0.9865, 0.006, 0.9615], ["O", 0.976, 0.1318, 0.6821], ["O", 0.4947, 0.1313, 0.6887], ["O", 0.1371, 0.1014, 0.877], ["La", 0.1994, 0.2416, 0.657], ["O", 0.9641, 0.1551, 0.9159], ["La", 0.3701, 0.2797, 0.8599], ["La", 0.6647, 0.6348, 0.9098], ["Nb", 0.646, 0.2131, 0.8247], ["O", 0.1705, 0.3363, 0.9624], ["O", 0.4265, 0.7062, 0.6888], ["O", 0.1945, 0.5135, 0.916], ["La", 0.9089, 0.9983, 0.726], ["O", 0.482, 0.9887, 0.6321], ["O", 0.5128, 0.57, 0.7537], ["O", 0.0227, 0.2962, 0.8154], ["La", 0.9186, 0.3456, 0.6709], ["Nb", 0.3372, 0.5833, 0.883], ["O", 0.0845, 0.8534, 0.8984], ["O", 0.0086, 0.5931, 0.6845], ["O", 0.3637, 0.1858, 0.9602], ["Nb", 0.9904, 0.9038, 0.8683], ["O", 0.1208, 0.7609, 0.7695], ["La", 0.98, 0.7844, 0.6652], ["La", 0.1542, 0.0446, 0.9288], ["O", 0.1324, 0.0198, 0.7428], ["O", 0.4186, 0.7934, 0.7828], ["La", 0.9722, 0.2104, 0.8646], ["O", 0.5347, 0.4599, 0.8264], ["La", 0.567, 0.65, 0.6544], ["Nb", 0.6826, 0.6209, 0.7311], ["Nb", 0.2845, 0.0867, 0.7186], ["O", 0.792, 0.6636, 0.6343], ["Nb", 0.1, 0.2284, 0.7913], ["Nb", 0.5062, 0.1478, 0.6501], ["La", 0.9603, 0.5705, 0.7313], ["O", 0.1465, 0.8001, 0.6328], ["Nb", 0.7298, 0.5964, 0.8291], ["O", 0.3771, 0.9417, 0.7333], ["La", 0.9787, 0.8442, 0.7895], ["O", 0.7146, 0.0969, 0.668], ["O", 0.8478, 0.5492, 0.9128], ["O", 0.399, 0.4823, 0.911], ["O", 0.4374, 0.2036, 0.7447], ["O", 0.6941, 0.8757, 0.6292], ["O", 0.5048, 0.0282, 0.9604], ["O", 0.7149, 0.1357, 0.8533], ["O", 0.6966, 0.8244, 0.9595], ["O", 0.3319, 0.6609, 0.9616], ["O", 0.2527, 0.4284, 0.8595], ["La", 0.2266, 0.663, 0.6591], ["O", 0.2424, 0.2172, 0.8104], ["O", 0.3121, 0.7434, 0.8841], ["O", 0.6701, 0.239, 0.9106], ["O", 0.0364, 0.4868, 0.6314], ["O", 0.6634, 0.3025, 0.6341], ["O", 0.8697, 0.72, 0.7129], ["O", 0.6982, 0.0041, 0.7392], ["O", 0.6714, 0.1039, 0.7956], ["O", 0.8518, 0.6077, 0.8016], ["O", 0.5826, 0.4037, 0.8879], ["O", 0.3953, 0.0927, 0.9088], ["O", 0.6189, 0.3032, 0.7921], ["La", 0.9114, 0.3253, 0.9352], ["Nb", 0.8269, 0.0185, 0.6549], ["O", 0.9928, 0.9998, 0.6354], ["O", 0.7474, 0.4004, 0.8437], ["O", 0.3877, 0.6718, 0.6282], ["O", 0.2829, 0.2431, 0.7015], ["Nb", 0.5171, 0.1763, 0.9406], ["La", 0.5178, 0.9876, 0.8817], ["La", 0.4521, 0.3648, 0.7797], ["O", 0.4845, 0.5143, 0.9619], ["O", 0.0594, 0.8811, 0.835], ["O", 0.9479, 0.053, 0.7793], ["O", 0.737, 0.7574, 0.8149], ["La", 0.1232, 0.6963, 0.9232], ["O", 0.9036, 0.1861, 0.629], ["O", 0.2041, 0.3428, 0.7614], ["O", 0.1629, 0.8561, 0.9585], ["Nb", 0.8143, 0.9833, 0.9338], ["Nb", 0.7624, 0.4103, 0.8857], ["Nb", 0.3148, 0.4965, 0.9459], ["O", 0.8133, 0.665, 0.8653], ["O", 0.7095, 0.4804, 0.7446], ["O", 0.4733, 0.1323, 0.8425], ["O", 0.8787, 0.9751, 0.8559]]}, "definitions": "The barrier for holes is the channel's valence edge less the insulator's, and that for electrons is the insulator's conduction edge less the channel's. By our own rule, the glass's valence edge passes over one filled level for every 20 anions, which in oxides usually puts it 0.2 to 0.7 eV under the highest, and with nitrogen can put it further. Its conduction edge passes over up to as many empty levels that are spread over fewer than ten atoms.", "run_times": ["r²SCAN and HSE06 on the channel's crystal (4 atoms): 11 s on 16 vCPUs (Intel Xeon).", "melt, quench and vibrations of the glass with PET-MAD, 6 runs (93 atoms): 1,767 to 1,867 s each on 4 vCPUs (AMD EPYC).", "r²SCAN relaxation of the glass in the DFT code, 6 runs (93 atoms): 108 to 1,068 s each on 16 vCPUs (AMD EPYC, Intel Xeon).", "levels of the glass in the DFT code, once with HSE06 and twice with dielectric-dependent PBE0, 6 runs (93 atoms): 224 to 519 s each on 16 vCPUs (AMD EPYC, Intel Xeon).", "melt and quench of the insulator on the channel with PET-MAD, 10 runs (276 atoms): 713 to 1,403 s each on 16 vCPUs (AMD EPYC, Intel Xeon).", "r²SCAN relaxation of the stack in the DFT code, 10 runs (366 atoms): 435 to 1,606 s each on 16 vCPUs (AMD EPYC, Intel Xeon)."]}